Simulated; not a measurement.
{"formula": "Rb2CuCl4", "space_group": "Cmce", "property": "the elastic constants, and the bulk, shear and Young's moduli", "method": {"name": "small strains, starting from the crystal as relaxed in r²SCAN+rVV10", "program": "our DFT code", "run_in": "r²SCAN+rVV10", "as_run": ["Our DFT code strained the relaxed crystal, in r²SCAN+rVV10."], "in_general": "The cell is strained slightly along each independent direction, its atoms are relaxed, and the elastic constants are read from the stresses, in the ground state's own method and magnetic order. The moduli are Hill's means for a dense polycrystal at 0 K. They say how a perfect crystal gives at first, and nothing of when it yields or breaks. Our DFT code, VASP or ABINIT gives the forces and stresses, and our own scripts fit the constants to them. Outside our DFT code they also relax the atoms, and they correct VASP's stress for its cutoff."}, "notes": ["Our DFT code strained the relaxed crystal, in r²SCAN+rVV10."], "caution": "Some of these results are doubtful; see the notes after them.", "structure": {"cell": {"a": 15.575, "b": 7.033, "c": 7.034}, "sites": [["Rb", "8d", 0.3603, 0, 0], ["Cu", "4a", 0, 0, 0], ["Cl", "8d", 0.1518, 0, 0], ["Cl", "8f", 0, 0.2285, 0.2285]], "relaxed_in": "r²SCAN+rVV10", "starting_structure": "a measured one from the Crystallography Open Database"}, "values": {"bulk_modulus_in_GPa": 21, "shear_modulus_in_GPa": 9, "Young's_modulus_in_GPa": 24}, "notes_on_the_results": {"notes": ["Elastic constants in GPa (atoms relaxed under strains of about 1%, x along a and y in the plane of a and b): C₁₁ = 50.7, C₁₂ = 13.7, C₁₃ = 13.7, C₂₂ = 35.2, C₂₃ = 10.0, C₃₃ = 35.2, C₄₄ = 15.8, C₅₅ = 4.5, C₆₆ = 4.5.", "A polycrystal, by Hill's mean: bulk modulus 21.3 GPa, shear modulus 9.1 GPa, Young's modulus 23.9 GPa, Poisson's ratio 0.31. The crystal is so anisotropic that the mean is only a rough guide, since Reuss's and Voigt's bounds put the shear modulus between 7.7 and 10.6 GPa."]}, "run_times": {"this_calculation": ["Our DFT code, r²SCAN+rVV10 relaxation in a fixed cell for the elastic constants, 7 runs (14 atoms, 144 k-points, spin-polarised): from 19 s (1 step) to 67 s (4 steps) on 16 vCPUs (AMD EPYC), summing to 5.8 min.", "Our DFT code, r²SCAN+rVV10 single point for the elastic constants (14 atoms, 144 k-points, spin-polarised): 23 s on 16 vCPUs (AMD EPYC).", "Together these used 99 vCPU-minutes."]}}